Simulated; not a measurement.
{"formula": "TiSi", "space_group": "Pnma", "property": "dilute substitutional solute", "of": {"solute": "S"}, "method": {"name": "r²SCAN supercell, relaxed in a fixed cell and corrected for its strain", "program": "dft", "known_error": "In pure non-magnetic metals, plain r²SCAN missed 22 measured heats of solution by 0.13 eV on average and up to 0.5, 32 changes of volume by 0.6 Å³ and up to 3.8, with transition metals' the worst, and 18 bindings with a vacancy by 0.07 eV and up to 0.2, and all three heats at saturation were 0.3 to 0.7 eV too high; no compound was checked."}, "notes": ["One atom of S took the place of one of Si or Ti in a supercell of 64 atoms that repeats every 10.0 Å, and the atoms were relaxed in the fixed cell. Each of two unlike sites was calculated.", "No site between the atoms was calculated. Each relaxation kept its starting symmetry, so a lower form with less would have been missed. Zero-point motion and the entropy of vibrations are left out."], "values": {"replaces": "Si", "heat_of_solution_from_its_element_eV": -0.37, "chemical_potential_of_the_replaced_atom_for_that_heat_from_its_element_eV": -0.59, "heat_of_solution_at_saturation_eV": 1.93, "change_of_volume_Å3_per_solute_atom": -1.4}, "structure": {"cell": {"a": 6.508, "b": 3.631, "c": 4.99}, "sites": [["Ti", "4c", 0.1759, 0.25, 0.1284], ["Si", "4c", 0.044, 0.25, 0.6448]], "relaxed_in": "r²SCAN", "starting_structure": "a calculated one from the Materials Project"}, "ground_state": {"method": "r²SCAN", "program": "dft", "energy_above_hull_meV_per_atom": 0, "magnetic_order": "none"}, "notes_on_the_results": {"notes": ["Its heat of solution on Si is −0.37 eV, counted from orthorhombic S₈ (space group Fddd), so dissolving it gives off heat. That is for the growth of the host that favours the solute most, with a chemical potential, counted from the element at 0 K, of −0.59 eV for Si, in equilibrium with solid Ti₅Si₄ from the Materials Project. It would be 1.91 eV on Ti, in the growth that favours each. At saturation the heat on Si is 1.93 eV, with chemical potentials, counted from the elements at 0 K, of −1.76 eV for S and −0.05 eV for Si, in equilibrium with solid TiS from the Materials Project. The higher that is, the less dissolves.", "Relaxing moves the nearest atoms: 2 Si by 0.11 Å outwards on average; 7 Ti by 0.05 Å inwards on average. By the cell's stress and the host's bulk modulus, each atom of S would shrink the crystal by 1.4 Å³, or 9% of a mean atom's volume. No moment was put on the solute."]}, "run_times": {"this_property": ["Choice of a supercell: 2 s on 16 vCPUs (Intel Xeon).", "r²SCAN single point, 3 runs (8 atoms, 1,152 k-points): 18 to 19 s each on 4 vCPUs (AMD EPYC), summing to 55 s.", "r²SCAN single point, 4 runs (64 atoms): from 67 s (3×3×3 k-mesh, spin-polarised) to 2.5 min (144 k-points) on 16 vCPUs (AMD EPYC), summing to 7.2 min.", "r²SCAN relaxation in a fixed cell, 4 runs (64 atoms, 3×3×3 k-mesh): from 48 s (4 steps) to 1.8 min (11 steps) on 16 vCPUs (AMD EPYC), summing to 4.3 min.", "Together these used 3.1 vCPU-hours.", "Its runs, timed or not, include those on the perfect crystal, but not any shared ones behind its elements' energies and its competing phases."]}}